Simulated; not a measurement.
{"formula": "Sr3Cu2O4F2", "space_group": "I4/mmm", "property": "refractive index and optical absorption", "method": {"name": "r²SCAN by independent particles, moved to HSE06's gap, without excitons, local fields, phonons or spin–orbit coupling", "program": "dft", "known_error": "We have no test on magnets, and in our tests on 54 other crystals with direct gaps over 1.2 eV, it missed the refractive index measured below the gap by 3% on average."}, "notes": ["The onsets share the error of HSE06's gap. In our tests on nine magnetic oxides of copper, HSE06's gap was always wider than the measured one, by 1.4 eV on average.", "The remaining notes are on the crystal's structure and ground state.", "r²SCAN can choose the wrong magnetic order, or give one to a crystal that really has none."], "caution": "Some of these results are doubtful; see the notes after them.", "values": {"refractive_index_at_long_wavelengths": 2.09, "electronic_permittivity": 4.35, "refractive_index_at_589_nm": 2.24, "refractive_index_at_589_nm_by_polarisation": {"across c": 2.44, "along c": 1.78}, "birefringence_at_long_wavelengths": 0.47, "birefringence_at_589_nm": 0.652, "abbe_number": 7.7, "onset_of_direct_absorption_at_1_per_μm_eV": 3.53, "onset_above_band_gap_eV": 0.96, "onset_of_direct_absorption_at_10_per_μm_eV": 3.53, "direct_absorption_at_589_nm_per_μm": 0, "efficiency_of_an_ideal_solar_cell_0.5_μm_thick_by_direct_absorption_percent": 0.8}, "structure": {"cell": {"a": 3.87, "c": 20.22}, "sites": [["Sr", "2a", 0, 0, 0], ["Sr", "4e", 0, 0, 0.1688], ["Cu", "4e", 0, 0, 0.4161], ["O", "8g", 0, 0.5, 0.0864], ["F", "4e", 0, 0, 0.2911]], "relaxed_in": "r²SCAN", "starting_structure": "a calculated one from the Open Quantum Materials Database"}, "ground_state": {"method": "r²SCAN", "program": "dft", "energy_above_hull_meV_per_atom": 31, "magnetic_order": "antiferromagnetic"}, "notes_on_the_results": {"notes": ["Every transition is moved up by 2.26 eV, which makes the least direct gap 3.53 eV, as in HSE06. The band gap in HSE06 is 2.57 eV, and without phonons nothing is absorbed between the two.", "The transition across r²SCAN's least direct gap is allowed: its Kane energy 2|p|²/m is 1.75 eV, as a mean over polarisations (2.6 across c and 0.00 along c). Several states lie at each end, and the Kane energy is summed over those at one end.", "The polarisations' onsets lie close together: their spread, from where one reaches 1 per μm to where all do, is 0.06 eV.", "Up to 11 eV, the mean ε₂, smoothed, has peaks of 16 at 3.6 eV, 1.7 at 6.0 eV and 2.0 at 6.6 eV.", "Sunlight (AM1.5G) offers 5.4 mA/cm² above the band gap of 2.57 eV, of which a film 500 nm thick on a mirror, with no reflection at its front, absorbs 0.4 by direct transitions. With only the radiative loss of a perfect absorber with that gap, a film's efficiency would be 0.8%. With so indirect a gap a real film also absorbs with a phonon's help, as silicon does, and could be far more efficient. That is as uncertain as the absorption near the edge.", "The shift exceeds the gap that it corrects, so the strength of the absorption near the edge is uncertain. Where that absorption is strong, the index is uncertain too, even at long wavelengths. In a magnet one shift for all transitions is crude, and those within an ion's own shell, which colour many such crystals, are missing.", "The remaining notes are on the crystal's structure and ground state.", "Without a U, the gap in r²SCAN of a compound with moments on an open d shell can be several times too narrow."]}, "run_times": {"this_property": ["HSE06 single point with band energies (22 atoms, 20 k-points, bands at 4 k-points, spin-polarised): 70 s on 16 vCPUs (AMD EPYC).", "r²SCAN single point with independent-particle optics, 2 runs (22 atoms, 128 k-points, spin-polarised): 36 s (1 k-point for the optics, 59 empty bands) and 32 min (96 empty bands) on 16 vCPUs (AMD EPYC).", "Together these used 9.0 vCPU-hours."]}}